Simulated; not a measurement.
{"formula": "HfFePdAl", "space_group": "F-43m", "property": "orbital make-up of the electronic states", "method": {"name": "r²SCAN, with Löwdin's projections of the states", "program": "our DFT code", "known_error": "In our tests on 61 crystals, our DFT code and VASP agreed within 0.05 eV on a centre and 1 point on a share nine times in ten, but another choice of orbitals often changes a share by 10 to 60% of itself, and typically moves a centre by 0.1 eV, or by 0.3 for an early metal's d and 0.7 for a metal's p."}, "notes": ["Our DFT code projects the states on free atoms' orbitals, made orthogonal by Löwdin's method, and our own script averages over energy, so counts and shares are approximate.", "A shell's centre is the mean energy of the middle 80% of its filled states, over all its element's atoms, and its marks are the means around their 10% and 90% points. Its count includes its share of the bonds, so a formally empty shell has one too.", "Energies are from the Fermi level, and states are counted down to −12 eV, or −17 for Hf 5d and Al 3p. A shell may have gaps between its marks, so its centre is a mean and needn't be a level. Weight in a distant band can pull a mark far out, and the centre too.", "Densities of states are of both spins, and are converged to about 5%, except beside narrow peaks and in dips. Those at the Fermi level are averaged over about 0.1 eV, so beside a steep edge they take in its tail.", "The rest of the states lies in shells that aren't named, such as most elements' outer s, or in no orbital, as between the atoms. Most metals' empty p shells aren't projected on, so their neighbours' counts and shares take in part of that weight.", "These states are calculated without spin–orbit coupling, which would split Hf 5d.", "The remaining notes are on the crystal's structure and ground state.", "r²SCAN puts the magnetic metals Cr, Fe and Co too low in energy beside many of their compounds, so one that has been made can seem unstable, most of all where that element is among its competing phases.", "r²SCAN can give a metal moments that are too large, or that the real one lacks, and can choose the wrong order."], "caution": "The crystal's structure or ground state is in some doubt; see the notes after the results.", "structure": {"cell": {"a": 6.245}, "sites": [["Hf", "4a", 0, 0, 0], ["Fe", "4c", 0.25, 0.25, 0.25], ["Pd", "4d", 0.75, 0.75, 0.75], ["Al", "4b", 0.5, 0.5, 0.5]], "relaxed_in": "r²SCAN", "starting_structure": "a calculated one from the Open Quantum Materials Database"}, "values": {"filled_shells": {"Hf 5d": {"electrons_per_atom": 3.1, "centre_eV": -2.7, "lower_mark_eV": -5.8, "upper_mark_eV": -0.5}, "Fe 3d": {"electrons_per_atom": 6.9, "centre_eV": -1.49, "lower_mark_eV": -3.3, "upper_mark_eV": -0.4}, "Pd 4d": {"electrons_per_atom": 9.2, "centre_eV": -4.26, "lower_mark_eV": -5.3, "upper_mark_eV": -2.5}, "Al 3p": {"electrons_per_atom": 2.5, "centre_eV": -3.14, "lower_mark_eV": -5.9, "upper_mark_eV": -0.8}}, "states_at_the_fermi_level_per_eV_per_atom": 0.46, "mean_states_per_eV_per_atom_in_ranges_from_the_fermi_level": {"−1.5 to 0 eV": 0.98, "−0.3 to 0 eV": 0.72, "0 to 0.3 eV": 0.38, "0 to 1.5 eV": 0.39}, "shares_at_the_fermi_level_percent": {"Fe 3d": 41, "Hf 5d": 26, "Al 3p": 12, "Pd 4d": 11, "the rest": 11}, "states_at_the_fermi_level_per_eV_per_atom_of_its_element": {"Hf 5d": 0.47, "Fe 3d": 0.76, "Pd 4d": 0.19, "Al 3p": 0.22}}, "ground_state": {"method": "r²SCAN", "program": "our DFT code", "energy_above_hull_meV_per_atom": 101, "magnetic_order": "antiferromagnetic"}, "notes_on_the_results": {"notes": ["Within 1.5 eV of the Fermi level the density of states, per eV and atom and averaged over about 0.1 eV, is highest (1.51) at −0.85 eV. It stays above half of that from −2.23 to −0.18 eV, which reaches beyond those 1.5 eV. Within 1.5 eV of the Fermi level it is lowest (0.28) at +1.15 eV.", "The remaining notes are on the crystal's structure and ground state.", "In its magnetic order, a distortion strains the crystal by up to 0.2%, which is averaged out in the structure that is given."]}, "run_times": {"this_property": ["Our DFT code, r²SCAN single point with density of states (8 atoms, 384 k-points, 2,475-point k-mesh for the density of states, spin-polarised): 27 s on 16 vCPUs (AMD EPYC)."]}}